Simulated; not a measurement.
{"formula": "PdU2S4", "space_group": "Fdd2", "property": "electric field gradients and quadrupole couplings", "method": {"name": "r²SCAN", "program": "dft", "known_error": "In our tests on 74 crystals, none a known magnet or with a U, 83 quadrupole couplings lay typically 10% from the measured ones, but small ones can be far off, and in four salts with nearly degenerate d orbitals Fe's Mössbauer splittings were mostly 1.6 to 3 times too large."}, "notes": ["The gradients are for atoms at rest. Vzz is the tensor's principal value of largest size. A coupling is the size of eQVzz/h, for the isotope's tabulated quadrupole moment Q (Stone, IAEA, INDC(NDS)-0833, 2021). A site's number counts its element's sites in the structure's order.", "Spin–orbit coupling is left out, which can move the gradients at and beside U. In our tests it moved some heavy elements' by next to nothing, and Bi's in Bi₂Se₃ by over half.", "The gradients are those of the magnetic state, whose order, uneven filling of the orbitals or slight distortion can give a site a gradient or an asymmetry that the structure's symmetry forbids. Where it makes a site's atoms differ, the largest is given. An NQR line leaves out the hyperfine field of that order, which would split it.", "The remaining notes are on the crystal's structure and ground state.", "A partly filled 5f shell has several states in r²SCAN, and a calculation can end in one that is up to 0.1 eV per atom above the lowest, with another gap and another ranking of the magnetic orders.", "The ground state's moments on uranium are the spins alone, without the orbital moments that spin–orbit coupling brings. The real moments on uranium, and their order, may be quite different, or they may vanish.", "r²SCAN puts the filled 5f levels of uranium too high and the empty ones too low, so the real gap may be much wider than r²SCAN's.", "With spin–orbit coupling a gap in r²SCAN is usually too narrow, so it needn't be nearer the real one than the gap without.", "r²SCAN can choose the wrong magnetic order, or give one to a crystal that really has none."], "values": {"sites": {"Pd": {"Vzz_1e21_V_per_m2": null}, "U": {"Vzz_1e21_V_per_m2": null}, "S1": {"Vzz_1e21_V_per_m2": -1.15, "asymmetry": 0.35, "Vzz_axis": "at 70° to its shortest bond (to U)", "isotope": "33S", "quadrupole_coupling_size_MHz": 1.93, "highest_NQR_line_MHz": 0.987}, "S2": {"Vzz_1e21_V_per_m2": 7.96, "asymmetry": 0.35, "Vzz_axis": "at 14° to its shortest bond (to Pd)", "isotope": "33S", "quadrupole_coupling_size_MHz": 13.4, "highest_NQR_line_MHz": 6.82}}}, "structure": {"cell": {"a": 10.788, "b": 13.202, "c": 8.473}, "sites": [["Pd", "8a", 0, 0, 0], ["U", "16b", 0.0452, 0.2255, 0.8902], ["S", "16b", 0.0295, 0.1258, 0.6029], ["S", "16b", 0.0828, 0.1388, 0.1846]], "relaxed_in": "r²SCAN", "starting_structure": "a measured one from the Crystallography Open Database"}, "ground_state": {"method": "r²SCAN", "program": "dft", "energy_above_hull_meV_per_atom": 0, "magnetic_order": "ferromagnetic"}, "notes_on_the_results": {"notes": ["In 10²¹ V/m², Vzz comes out as −5.57 (asymmetry 0.45) at Pd. That isn't given as a value, since it's what is left of large parts that cancel, on which our codes have disagreed.", "In 10²¹ V/m², Vzz comes out as −15.3 (asymmetry 0.62) at U. That isn't given as a value, since the f shell may be partly filled, and this calculation can't be relied on for which of its orbitals are filled.", "By Löwdin's projections, S1's p orbital along the axis of Vzz holds 1.53 electrons, and the two across it 1.50 each on average; S2's p orbital along the axis of Vzz holds 1.44 electrons, and the two across it 1.53 each on average. These counts move charge from anions to cations, so they compare only between sites with like neighbours, and to about 0.03 electron. In our tests an imbalance of under 0.2 electron followed the gradient poorly."]}, "run_times": {"this_property": ["r²SCAN single point with electric field gradients (14 atoms, 288 k-points, spin-polarised): 5.7 min on 16 vCPUs (AMD EPYC).", "r²SCAN single point (14 atoms, 288 k-points, spin-polarised): 5.3 min on 16 vCPUs (AMD EPYC).", "Together these used 3.0 vCPU-hours."]}}